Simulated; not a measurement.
{"formula": "MnTiTeO6", "space_group": "P-31c", "property": "relaxed structure and formation energy", "method": {"name": "r²SCAN+U (U = 1.7 eV on Mn and 1.4 eV on Ti)", "program": "dft", "known_error": "On oxides and halides with a U in our tests, it missed measured formation enthalpies by 0.03 eV per atom and volumes by 1% on average. Its competing phases and elements may have used one too. Put on one zero, their energies agreed within 0.13 meV per atom in nine of ten, but about one magnetic run in fifty ended in another state."}, "notes": ["A learned potential took the relaxation's first steps, and DFT finished it. No distortion of lower symmetry was looked for, except any that an order of spins or orbitals brings, so the crystal may be unstable against one.", "The values with spin–orbit coupling rest on a further run, with no atom moved and the spins started along c. All the others leave it out.", "The hull is built from a list of measured and predicted phases of these elements, in the same method. Most of those were relaxed by a learned potential and then loosely by DFT, which in a few left the potential's cell as it was.", "The energies of the metals with a U, and of O₂, F₂ and Cl₂, each have a shift that is fitted to measured formation enthalpies.", "The formation energy is relative to Mn's fitted energy, Ti's fitted energy, trigonal Te and O₂'s fitted energy.", "Our list of phases has no other structure of this formula, so none was compared.", "In our tests on oxides of divalent Mn or Ni, the gap in r²SCAN with a U was mostly too narrow, by up to 1.8 eV.", "r²SCAN+U can choose the wrong magnetic order, or give one to a crystal that really has none."], "values": {"formation_energy_eV_per_atom": -2.1, "energy_above_hull_meV_per_atom": 30, "band_gap_eV": 2.13, "gap_is_direct": false, "least_direct_gap_eV": 2.36, "density_g_per_cm3": 5.15, "volume_Å3_per_atom": 11.69, "magnetic_order": "antiferromagnetic", "kind_of_order_is_decided_in_this_method": true, "net_moment_μB_per_formula_unit": 0.0, "formation_energy_with_spin_orbit_eV_per_atom": -2.092, "band_gap_with_spin_orbit_eV": 2.13, "dimensions_of_bonding": 3, "is_polar": false, "nearest_neighbours_Å": {"Te–O": 1.93, "Ti–O": 1.97, "Mn–O": 2.24}, "neighbours": {"Mn": "6 O at 2.24 Å [MnO₆ octahedron]", "Ti": "6 O at 1.97 Å [TiO₆ octahedron, angles 80 to 94°]", "Te": "6 O at 1.93 Å [TeO₆ octahedron, angles 82 to 93°]", "O": "1 Te at 1.93 Å, 1 Ti at 1.97 Å (Te–O–Ti 99°) and 1 Mn at 2.24 Å"}, "shortest_distances_of_other_pairs_Å": {"Mn–Ti": 3.76}, "lowest_mixture_of_other_formulas": [{"formula": "Mn2TeO6", "space_group": "P312", "share_of_atoms": 0.5, "formation_energy_eV_per_atom": -1.665, "structure_is_from": "our own calculations"}, {"formula": "TiO2", "space_group": "I4_1/amd", "share_of_atoms": 0.278, "formation_energy_eV_per_atom": -3.301, "structure_is_from": "the Materials Project"}, {"formula": "TiTe3O8", "space_group": "Ia-3", "share_of_atoms": 0.222, "formation_energy_eV_per_atom": -1.714, "structure_is_from": "the Materials Project"}], "energy_above_that_mixture_meV_per_atom": 30}, "structure": {"cell": {"a": 5.12, "c": 9.267}, "sites": [["Mn", "2b", 0, 0, 0], ["Ti", "2c", "1/3", "2/3", 0.25], ["Te", "2d", "2/3", "1/3", 0.25], ["O", "12i", 0.0064, 0.3643, 0.6366]], "relaxed_in": "r²SCAN+U (U = 1.7 eV on Mn and 1.4 eV on Ti)", "before_relaxation": {"source": "a calculated one from the Alexandria database", "space_group": "P-31c", "cell": {"a": 5.171, "c": 9.429}, "sites": [["Mn", "2b", 0, 0, 0], ["Ti", "2c", "1/3", "2/3", 0.25], ["Te", "2d", "2/3", "1/3", 0.25], ["O", "12i", 0.0047, 0.3639, 0.6369]]}}, "notes_on_the_results": {"notes": ["Through its 6 O, Mn shares corners with 6 Ti and 6 Te. Through its 6 O, Ti shares edges with 3 Te, and corners with 6 Mn. Through its 6 O, Te shares edges with 3 Ti, and corners with 6 Mn.", "The TiO₂ in the mixture lies 8 meV per atom below its usual form, which is in space group P4_2/mnm (COD 9001681).", "Occupations of the d shells' natural orbitals, out of 1 for each spin, with U = 1.7 eV on Mn and 1.4 eV on Ti: Mn, majority 1.00 × 3, 0.99 × 2 and minority 0.07 × 2, 0.02 × 3; Ti, 0.30 × 2, 0.16 × 2, 0.14 in both spins.", "The band gap is indirect, from L to Γ. The least direct gap lies at Γ."]}, "run_times": {"relaxation_and_ground_state": ["The learned potential PET-OMat, first guess at the structure, which DFT may not use (18 atoms): 8 s on 4 vCPUs (Intel Xeon).", "r²SCAN+U single point, 5 runs (18 atoms, spin-polarised): from 15 s (48 k-points, light settings) to 18 s (96 k-points, light settings) on 4 vCPUs (AMD EPYC), summing to 85 s.", "r²SCAN+U single point, 7 runs (spin-polarised): from 10 s (36 atoms, 24 k-points, light settings) to 40 s (72 atoms, 24 k-points, light settings) on 16 vCPUs (AMD EPYC), summing to 2.3 min.", "r²SCAN+U relaxation (18 atoms, 48 k-points, spin-polarised, 6 steps): 12 s on 16 vCPUs (AMD EPYC).", "r²SCAN+U single point with band energies, 2 runs (18 atoms, 256 k-points, spin-polarised): 16 s (bands at 35 k-points) and 20 s (bands at 72 k-points) on 16 vCPUs (AMD EPYC).", "r²SCAN+U single point with band energies (18 atoms, 48 k-points, bands at 11 k-points, spin-polarised): 16 s on 4 vCPUs (AMD EPYC).", "r²SCAN+U+SOC single point with band energies (18 atoms, 48 k-points, bands at 11 k-points): 42 s on 16 vCPUs (AMD EPYC).", "Together these used 68 vCPU-minutes."]}}